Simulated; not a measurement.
{"series": "added Br (3/4 for each (1×1) cell), on bare close-packed faces of the class: metal", "what_changes": "the material, and with it the slab's cell and thickness", "about": "These values are gathered from the members' own records, and the series may have further members that aren't given here. A pair of members is compared in the methods that have both. The methods disagree on it if two put it in opposite orders, each by more than any stated margin, and it's otherwise too close to tell if one is within that margin. Signs are counted likewise. A percentage is null where the mean size is within the margin. Agreement between methods doesn't show that they're right.", "quantities": [{"quantity": "the mean energy of 1/2 Br₂(g) → Br(surface), in eV", "methods_and_checks": ["r²SCAN+rVV10, on the lowest structures that a search on learned potentials and DFT's relaxations found. A mean or a change counts from the starting surface. RPBE and rev-vdW-DF2 are single points on the r²SCAN+rVV10 structures and lattice, and of those only rev-vdW-DF2 has dispersion. The cell keeps the untreated lattice, so a modified layer can be strained. Energies have no zero-point, thermal or spin–orbit terms, and none is a barrier. Against measurements, r²SCAN+rVV10 overbound atoms on metals by a mean 12% of their bonds (28% for halogens), where RPBE erred by 5%, and its shifts of levels were off by 38%. Both missed our marks."], "members": [{"member": "bare Ag(111), at 10.4 per nm²", "note": "Back bonds broken in the cell: 21. Added atoms that lie beneath a neighbour: 6. Atoms other than H, N, O, S and halogens that lie over 1.2 Å from the starting places that they best match: 3 Ag (up to 5.1 Å; 3 lifted by over 1.5 Å, and at most 4.6).", "r²SCAN+rVV10": -1.44, "RPBE": -0.8, "rev-vdW-DF2": -1.18}, {"member": "bare Al(111), at 10.9 per nm²", "note": "Back bonds broken in the cell: 17. Added atoms that lie beneath a neighbour: 4. Atoms other than H, N, O, S and halogens that lie over 1.2 Å from the starting places that they best match: 2 Al (up to 5.2 Å; 2 lifted by over 1.5 Å, and at most 3.7).", "r²SCAN+rVV10": -1.91, "RPBE": -1.4, "rev-vdW-DF2": -1.79}, {"member": "bare Cu(111), at 13.7 per nm²", "note": "Back bonds broken in the cell: 23. Added atoms that lie beneath a neighbour: 2. Atoms other than H, N, O, S and halogens that lie over 1.2 Å from the starting places that they best match: 3 Cu (up to 5.8 Å; 3 lifted by over 1.5 Å, and at most 5.0).", "r²SCAN+rVV10": -1.37, "RPBE": -0.81, "rev-vdW-DF2": -1.15}, {"member": "bare Ir(111), at 11.8 per nm²", "note": "Back bonds broken in the cell: 9. Added atoms that lie beneath a neighbour: 3. Atoms other than H, N, O, S and halogens that lie over 1.2 Å from the starting places that they best match: 1 Ir (up to 5.5 Å; 1 lifted by over 1.5 Å, and at most 3.8).", "r²SCAN+rVV10": -1.29, "RPBE": -0.59, "rev-vdW-DF2": -1.09}, {"member": "bare Pd(111), at 11.4 per nm²", "note": "Back bonds broken in the cell: 16. Added atoms that lie beneath a neighbour: 4. Atoms other than H, N, O, S and halogens that lie over 1.2 Å from the starting places that they best match: 2 Pd (up to 4.7 Å; 2 lifted by over 1.5 Å, and at most 3.5). Its own record lists a doubt.", "r²SCAN+rVV10": -1.34, "RPBE": -0.63, "rev-vdW-DF2": -1.14}, {"member": "bare Pt(111), at 11.2 per nm²", "note": "Back bonds broken in the cell: 9. Added atoms that lie beneath a neighbour: 3. Atoms other than H, N, O, S and halogens that lie over 1.2 Å from the starting places that they best match: 1 Pt (up to 5.7 Å; 1 lifted by over 1.5 Å, and at most 3.9). Its own record lists a doubt.", "r²SCAN+rVV10": -1.21, "RPBE": -0.53, "rev-vdW-DF2": -1.03}, {"member": "bare Rh(111), at 12.1 per nm²", "note": "Back bonds broken in the cell: 9. Added atoms that lie beneath a neighbour: 3. Atoms other than H, N, O, S and halogens that lie over 1.2 Å from the starting places that they best match: 1 Rh (up to 5.3 Å; 1 lifted by over 1.5 Å, and at most 3.8). Its own record lists a doubt.", "r²SCAN+rVV10": -1.42, "RPBE": -0.7, "rev-vdW-DF2": -1.22}, {"member": "bare Ru(0001), at 11.9 per nm²", "note": "Back bonds broken in the cell: 9. Added atoms that lie beneath a neighbour: 3. Atoms other than H, N, O, S and halogens that lie over 1.2 Å from the starting places that they best match: 1 Ru (up to 5.2 Å; 1 lifted by over 1.5 Å, and at most 3.9). A structure with no broken back bond, and no added atom beneath a neighbour, is within 0.01 eV for each added atom, which is too near to rank.", "r²SCAN+rVV10": -1.61, "RPBE": -0.88, "rev-vdW-DF2": -1.39}], "agreement": {"margin": 0.03, "all methods": {"on_each_member's_sign": {"agree": 8, "disagree": 0}, "on_each_pair's_order": {"agree": 24, "disagree": 2, "too_close_to_tell": 2}}, "RPBE against r²SCAN+rVV10": {"on_each_member's_sign": {"agree": 8, "disagree": 0}, "on_each_pair's_order": {"agree": 24, "disagree": 1, "too_close_to_tell": 3}, "mean_difference": 0.656, "mean_absolute_difference_as_percent_of_the_mean_size": 45.3, "mean_absolute_difference_in_changes_between_members_as_percent_of_their_mean_size": 37.5}, "rev-vdW-DF2 against r²SCAN+rVV10": {"on_each_member's_sign": {"agree": 8, "disagree": 0}, "on_each_pair's_order": {"agree": 25, "disagree": 0, "too_close_to_tell": 3}, "mean_difference": 0.2, "mean_absolute_difference_as_percent_of_the_mean_size": 13.8, "mean_absolute_difference_in_changes_between_members_as_percent_of_their_mean_size": 18.1}}}, {"quantity": "the change of the work function, in eV", "methods_and_checks": ["r²SCAN+rVV10, on the lowest structures that a search on learned potentials and DFT's relaxations found. A mean or a change counts from the starting surface. RPBE and rev-vdW-DF2 are single points on the r²SCAN+rVV10 structures and lattice, and of those only rev-vdW-DF2 has dispersion. The cell keeps the untreated lattice, so a modified layer can be strained. Energies have no zero-point, thermal or spin–orbit terms, and none is a barrier. Against measurements, r²SCAN+rVV10 overbound atoms on metals by a mean 12% of their bonds (28% for halogens), where RPBE erred by 5%, and its shifts of levels were off by 38%. Both missed our marks. A rebuilt layer's shift of levels depends on the structure that its search ended in, which all the methods share. In 76 such layers a second search moved it by a mean 22% (0.24 eV) in r²SCAN+rVV10, and by up to 2 eV, with a change of sign. It moved 78 plain overlayers' shifts by a mean 4%, and seven of those by 0.05 to 0.5 eV."], "members": [{"member": "bare Ag(111), at 10.4 per nm²", "r²SCAN+rVV10": 1.71, "RPBE": 1.63, "rev-vdW-DF2": 1.44}, {"member": "bare Al(111), at 10.9 per nm²", "r²SCAN+rVV10": 1.41, "RPBE": 1.38, "rev-vdW-DF2": 1.39}, {"member": "bare Cu(111), at 13.7 per nm²", "r²SCAN+rVV10": 1.14, "RPBE": 1.2, "rev-vdW-DF2": 1.11}, {"member": "bare Ir(111), at 11.8 per nm²", "r²SCAN+rVV10": 0.74, "RPBE": 0.66, "rev-vdW-DF2": 0.48}, {"member": "bare Pd(111), at 11.4 per nm²", "note": "Its own record lists a doubt.", "r²SCAN+rVV10": 0.44, "RPBE": 0.34, "rev-vdW-DF2": 0.16}, {"member": "bare Pt(111), at 11.2 per nm²", "note": "Its own record lists a doubt.", "r²SCAN+rVV10": 0.79, "RPBE": 0.72, "rev-vdW-DF2": 0.52}, {"member": "bare Rh(111), at 12.1 per nm²", "note": "Its own record lists a doubt.", "r²SCAN+rVV10": 1.4, "RPBE": 1.28, "rev-vdW-DF2": 1.05}, {"member": "bare Ru(0001), at 11.9 per nm²", "r²SCAN+rVV10": 1.01, "RPBE": 0.99, "rev-vdW-DF2": 0.81}], "agreement": {"margin": 0.03, "all methods": {"on_each_member's_sign": {"agree": 8, "disagree": 0}, "on_each_pair's_order": {"agree": 26, "disagree": 1, "too_close_to_tell": 1}}, "RPBE against r²SCAN+rVV10": {"on_each_member's_sign": {"agree": 8, "disagree": 0}, "on_each_pair's_order": {"agree": 27, "disagree": 0, "too_close_to_tell": 1}, "mean_difference": -0.055, "mean_absolute_difference_as_percent_of_the_mean_size": 6.5, "mean_absolute_difference_in_changes_between_members_as_percent_of_their_mean_size": 12.8}, "rev-vdW-DF2 against r²SCAN+rVV10": {"on_each_member's_sign": {"agree": 8, "disagree": 0}, "on_each_pair's_order": {"agree": 26, "disagree": 1, "too_close_to_tell": 1}, "mean_difference": -0.21, "mean_absolute_difference_as_percent_of_the_mean_size": 19.4, "mean_absolute_difference_in_changes_between_members_as_percent_of_their_mean_size": 26.6}}}]}